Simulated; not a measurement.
{"formula": "Pd2HfSn", "space_group": "Fm-3m", "property": "phonon spectrum", "method": {"name": "harmonic phonons by finite displacements in r²SCAN", "program": "Our DFT code for the forces and phonopy 4.13 for the interpolation, with our own scripts for the force constants and sums", "known_error": "In our tests of r²SCAN, 11 of 136 crystals with a measured structure had an imaginary mode, and in 7 crystals whose lowest mode was at 20i to 73i cm⁻¹, VASP's lay within 9 cm⁻¹ of it."}, "notes": ["The force constants are from frozen waves at 6 distinct wavevectors, on a superlattice that is at least 13 Å across. The softest waves were calculated again with more k-points.", "The electrons are smeared by 0.15 eV, which weakens any anomaly that comes from the Fermi surface.", "The zone's boundary is listed only where a wave doubles the cell.", "In a metal an imaginary mode can depend on the functional: in our test on a compound without moments, one of about 70i cm⁻¹ in r²SCAN was a real 75 in PBEsol.", "The k-points can move a metal's low modes far: in our tests a denser mesh raised one by half in one metal, and made a large imaginary one real in another.", "The dispersion's lines are in the reciprocal axes of the conventional cell, and run from Γ up to the wave that doubles the primitive cell. A point with * is interpolated, which is least sure for the lowest branches, and can make a real mode imaginary. A mode with * that lies below the lowest calculated one may be the interpolation's own error.", "A negative frequency is an imaginary one.", "The values leave out spin–orbit coupling."], "caution": "Some of these results are doubtful; see the notes after them.", "structure": {"cell": {"a": 6.56}, "sites": [["Pd", "8c", 0.25, 0.25, 0.25], ["Hf", "4a", 0, 0, 0], ["Sn", "4b", 0.5, 0.5, 0.5]], "relaxed_in": "r²SCAN", "starting_structure": "a calculated one from the Materials Cloud three-dimensional crystals database, as copied in the data set Massive Atomic Diversity"}, "values": {"has_imaginary_modes": true, "most_imaginary_frequency_cm-1": -24, "most_imaginary_at": "X", "highest_frequency_cm-1": 168, "optical_frequencies_at_gamma_cm-1": [89, 89, 89, 117, 117, 117, 144, 144, 144], "frequencies_at_zone_boundary_cm-1": {"X": [-24, -24, 48, 88, 88, 89, 103, 103, 109, 160, 168, 168], "L": [52, 52, 56, 56, 62, 65, 124, 124, 134, 152, 152, 152]}, "dispersion_cm-1": {"(ζ, 0, 0)": {"ζ = 0": [0, 0, 0, 89, 89, 89, 117, 117, 117, 144, 144, 144], "ζ = 1/4*": [31, 31, 45, 78, 78, 87, 117, 117, 118, 142, 150, 150], "ζ = 1/2": [53, 53, 57, 57, 77, 81, 109, 115, 115, 147, 159, 159], "ζ = 3/4*": [18, 18, 60, 77, 77, 95, 102, 109, 109, 156, 165, 165], "ζ = 1": [-24, -24, 48, 88, 88, 89, 103, 103, 109, 160, 168, 168]}, "(ζ, ζ, 0)": {"ζ = 0": [0, 0, 0, 89, 89, 89, 117, 117, 117, 144, 144, 144], "ζ = 1/4*": [8, 42, 66, 67, 74, 91, 116, 118, 119, 145, 149, 152], "ζ = 1/2": [-13, 35, 40, 69, 90, 97, 103, 114, 127, 152, 153, 158], "ζ = 3/4*": [-26, 53, 56, 67, 68, 88, 93, 106, 124, 161, 162, 165], "ζ = 1": [-24, -24, 48, 88, 88, 89, 103, 103, 109, 160, 168, 168]}, "(ζ, ζ, ζ)": {"ζ = 0": [0, 0, 0, 89, 89, 89, 117, 117, 117, 144, 144, 144], "ζ = 1/8*": [16, 16, 50, 76, 86, 86, 117, 118, 118, 146, 146, 147], "ζ = 1/4*": [31, 31, 51, 79, 79, 89, 114, 121, 121, 149, 149, 150], "ζ = 3/8*": [42, 43, 43, 67, 67, 89, 123, 123, 125, 151, 151, 151], "ζ = 1/2": [52, 52, 56, 56, 62, 65, 124, 124, 134, 152, 152, 152]}}, "density_of_states": {"bin_width_cm-1": 10, "percent_of_modes": [1, 2, 3, 6, 6, 6, 7, 8, 7, 6, 6, 10, 6, 1, 3, 14, 8], "percent_imaginary": 1.6}, "mean_frequency_cm-1": null, "zero_point_energy_meV_per_atom": null, "vibrational_entropy_J_per_K_mol_atoms": null, "isochoric_heat_capacity_J_per_K_mol_atoms": null}, "ground_state": {"method": "r²SCAN", "program": "our DFT code", "energy_above_hull_meV_per_atom": 59, "magnetic_order": "none"}, "notes_on_the_results": {"notes": ["There are imaginary modes at 2 of the 6 wavevectors that were calculated. The lowest calculated mode is 24i cm⁻¹ at X. It has 75% of its kinetic energy on Pd and 17% on Sn, and moves the atoms mostly across the wavevector. Pd moves furthest. So the crystal, as calculated, would probably distort at 0 K, unless zero-point motion prevents it. Heat can make such a structure stable, which harmonic phonons can't show.", "The sums over the modes don't count as values, since they need every mode to be real. With every imaginary mode, which is 1.6% of all, taken as a real one of the same size, the sums over the zone give a mean frequency of 97 cm⁻¹, a zero-point energy of 17.9 meV per atom, and at 298 K an entropy of 48.1 and a heat capacity of 24.4 J/(K·mol of atoms). The lowest gap in the spectrum runs from 134 to 142 cm⁻¹."]}, "run_times": {"this_property": ["Our DFT code, r²SCAN single point, 2 runs (4 atoms): 10 s (3,456 k-points) and 17 s (20×20×20 k-mesh) on 4 vCPUs (AMD EPYC).", "Our DFT code, r²SCAN single point, 15 runs: from 36 s (4 atoms, 3,456 k-points) to 9.0 min (16 atoms, 2,000 k-points) on 16 vCPUs (AMD EPYC), summing to 40 min.", "phonopy, phonon spectrum and thermal properties from given force constants (4 atoms): 1 s on 4 vCPUs (AMD EPYC).", "phonopy, phonon density of states from given force constants (4 atoms): 2 s on 4 vCPUs (AMD EPYC).", "phonopy, phonon dispersion from given force constants (4 atoms): 2 s on 4 vCPUs (AMD EPYC).", "Together these used 11 vCPU-hours."]}}